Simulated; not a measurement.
{"title": "Selective deposition: H₂ [hydrogen] on what RuO₄ [ruthenium tetroxide] leaves on a disordered RuO₂ layer on Ru(0001), with 3.8 OH per nm² (a model of ruthenium's native oxide)", "notation": "A star marks what is bound to the surface. ·H marks a molecule or ligand that has taken up a hydrogen. ·H₂ marks one that has taken up two. Where an atom is called the face's, it may be the fragment's.", "series": [{"series": "Selective deposition: H₂ [hydrogen] on what RuO₄ [ruthenium tetroxide] leaves on each surface", "what_changes": "the surface"}, {"series": "Selective deposition: H₂ [hydrogen] on what each precursor leaves on a disordered RuO₂ layer on Ru(0001), with 3.8 OH per nm² (a model of ruthenium's native oxide)", "what_changes": "the precursor"}, {"series": "Selective deposition: each co-reactant on what RuO₄ [ruthenium tetroxide] leaves on a disordered RuO₂ layer on Ru(0001), with 3.8 OH per nm² (a model of ruthenium's native oxide)", "what_changes": "the co-reactant"}], "method": {"slab": "The slab has 3 atomic layers of the metal, of which the lowest is held at the bulk's places, under 16 formula units of RuO₂ that a learned potential cooled from 1400 K. r²SCAN+rVV10 chose the places of three split water molecules, and then relaxed shaken forms and the potential's annealed ones, until 60 further shakes gained under 0.02 eV. It carries the product of the fastest first reaction that was found, O–H* + RuO₄ → O–RuO₃(OH)*. For this record DFT relaxed all but the 25 held atoms of the slab's 137 (Ru₉₂H₆O₃₉), in a periodic cell of 13.49 by 13.49 Å at 120° (1.57 nm²) that is 30 Å high.", "dft": "Plane-wave PAW DFT, with a cutoff of 540 eV (around which the plane waves fade out), the single k-point (0.25, 0.25), Gaussian smearing of 0.2 eV and a dipole correction. Each gas is one molecule in a box, at the same cutoff. Structures were converged on r²SCAN+rVV10's own forces, to 0.03 eV/Å unless a doubt says otherwise, by our optimiser, in which a learned potential only chooses the next point. Each energy is then a single point with a search for lower electronic states, magnetic ones included. The values in optB88-vdW, rev-vdW-DF2 and RPBE are such single points on r²SCAN+rVV10's structures, and not those methods' own minima or saddles. RPBE has no dispersion term, so can put a state that dispersion binds, as it does a large adsorbed molecule, far too high.", "search_for_poses": "The bound state is the lowest unreacted one that the searches for reactions met, so only places near the reacting sites were tried.", "search_for_reactions": "The sorts of reaction were chosen by rule, from the molecule's groups and the face's sites. Each was searched with the potential PET-MAD (PET-MAD-S 1.6, learned from r²SCAN without spin), with D3(BJ) added, from many docked starts at a few sites of each kind, by climbing from half-made bonds and by driving them. DFT followed the likeliest paths of the likeliest sorts, going by their tops and by how firmly their products are held. A product is its own path's, and a lower one may lie at another site. A saddle has a negative curvature in DFT, and was followed down on both sides. No barrier was searched for between the gas, the bound state and a path's own start. A lower path, or another reaction altogether, may exist.", "warnings": "The optimiser's points go through the program's interface for dynamics, which can warn of a trajectory's energy whenever the search jumps to an unrelated structure. A real change of electronic state at a given structure shows against its single point, and is then listed as a doubt.", "states": "All of these are r²SCAN+rVV10's, unless a key names another method. An atom's number is its place in the cell, and a bonded neighbour is any atom within about 1.3 times the sum of the covalent radii, which at a saddle can be a mere contact. Energies count from the surface before the step, with any arriving gas far away. An imaginary wavenumber is from DFT's curvature along a direction that the optimiser's model gave, so its size is a lower limit. Atoms' moments are Hirshfeld's. Where a molecule has no bound empty level, its LUMO is a state of its box. A d band's centre is taken from 10 eV below the Fermi level to 5 eV above. The dipole is the whole cell's, and is positive where its positive end is on top. Lists of vibrations hold the other atoms still, and so can give a smaller imaginary one. Positions are those of the molecule and the atoms that hold it, with the vacuum along +z."}, "known_errors": ["This method's transition states missed our check against measurements: r²SCAN+rVV10 put 18 of 19, mostly of small molecules on silicon and metals, lower against the gas than experiments do, and was off by 0.38 eV on average (76% of their mean size, or 3.7 decades in a rate at 250 °C), and rev-vdW-DF2 by 0.30 eV (59%). A second check judged r²SCAN+rVV10's mean errors by pass marks that we fixed beforehand. Its measurements are mostly of small molecules, and its desorptions mostly of weakly bound ones, near 200 K. The 55 free-energy barriers to desorption from metals were 22% off, mostly too high, which passes, but is no better than guessing one value for all (rev-vdW-DF2 was 30% off, mostly too low, and misses). Without Au and Ag r²SCAN+rVV10's error is 32%, which would miss. The 31 on bare oxides and graphite were 18% off, which passes (rev-vdW-DF2 was 29% off, and misses). The 20 prefactors of desorption were 1.5 decades off, mostly too high, which only just passes, but is no better than guessing one value for all. The 16 free-energy barriers to a first reaction on metals were 26% off, mostly too low, which misses (rev-vdW-DF2 was 26% off, mostly too low, and misses). The 14 free-energy barriers to a layer's decomposition on metals were 51% off, mostly too high, which misses, and is no better than guessing one value for all (rev-vdW-DF2 was 50% off, and misses). The worst was four times too high, in a perfect layer that left its fragments no free site, and 3 more layers gave no value. The 10 chances that a precursor reacts at a collision were 4.2 decades off, too high in 8, which misses, and is no better than guessing one value for all (rev-vdW-DF2 was 4.0 decades off, too high in 8, and misses). About half of those references are our estimates from the dose that saturates a face, whereas the calculation is for its best site. The 12 chances that H₂ or CH₄ reacts at a collision with a metal were 1.6 decades off, too high in 12, which passes (rev-vdW-DF2 was 1.0 decades off, too high in 10, and passes). The 43 full layers' densities were 27% off, which misses. On metals the outcome was right for 42 of 43 molecules that react on heating, and 18 of 27 that leave whole, which misses. Another 5 of its slowest cases hadn't ended. No rate was checked for a precursor of Mo, Ru or Hf, on a native oxide, or for any precursor on a layer.", "In r²SCAN+rVV10, 39 bound states moved by 0.02 eV on average (1% of the binding), and by 0.2 eV at most. The tops of 34 fastest reactions moved by 0.11 eV (11% of the barrier): four were lower by 0.1 to 0.5 eV, and three were higher, the worst by 0.8 and 1.2 eV. Once a slower reaction's top fell by 0.5 eV, which made it the fastest. Both searches share their potentials and their rules for sites, so they can miss the same path.", "Outside the rates, energies are electronic ones, extrapolated to no smearing, with no zero-point, thermal or entropy terms and no spin–orbit coupling. They hold for this slab and coverage, and the slab's size wasn't varied for this case.", "The face is one ideal slab, without steps, defects or impurities other than any that its description names, and it carries one such molecule in each cell.", "These are calculated steps on ideal slabs, and no forecast of whether or where a film grows, even where the methods agree. A rule that we built on such steps called 22 of 50 published cases of selective deposition rightly (44%), where always saying “no selectivity” gets 25."], "binding": {"reference": "The binding counts from another form of the surface, 0.06 eV below the prepared one in r²SCAN+rVV10, which was met in this search, so that the surface's own rearrangement isn't taken for binding. “The surface alone” below is that form, whose levels and dipole can differ from the prepared one's.", "value": {"quantity": "adsorption energy, which is negative where it binds. With its sign turned it's the barrier to desorption, if none lies in the way of adsorption", "eV": {"r²SCAN+rVV10": -0.14, "optB88-vdW": 0.01, "rev-vdW-DF2": 0.02, "RPBE": 0.39}, "agreement": "The slab's 3 methods with dispersion lie on both sides of zero, and span 0.16 eV, or 114% of r²SCAN+rVV10's value. RPBE, without dispersion, has the opposite sign to r²SCAN+rVV10."}, "held_by": "no bond or hydrogen bond, going by distances", "shortest_distances_Å": {"its H to the face's Ru": 1.97}, "its_most_stretched_bond": "H–H, by 6%", "states": {"the surface alone": {"bonded_neighbours_Å": {"Ru76": "O122 1.86, O101 1.97, O104 1.99, O95 2.11, Ru65 2.64, Ru64 3.11"}, "bader_charges_e": {"Ru76": 1.14}, "moments_muB": {"cell": -0.61, "Ru76": -0.5}, "work_function_eV": 5.61, "d_band_centres_from_the_fermi_level_eV": {"Ru76": -1.59}, "cell's_moment_by_method_muB": {"r²SCAN+rVV10": 0.6, "rev-vdW-DF2": 0.0, "optB88-vdW": 0.0, "RPBE": 0.7}, "dipole_e_Å": -0.29}, "the free molecule": {"bonded_neighbours_Å": {"H138": "H139 0.74", "H139": "H138 0.74"}, "bader_charges_e": {"H138": 0.0, "H139": 0.0}, "homo_lumo_gap_eV": {"r²SCAN+rVV10": 10.91}}, "the bound molecule": {"bonded_neighbours_Å": {"Ru76": "O122 1.87, O101 1.96, O104 2.03, O95 2.14, H139 1.97, Ru65 2.68", "H138": "H139 0.79", "H139": "H138 0.79, Ru76 1.97"}, "bader_charges_e": {"Ru76": 1.17, "H138": 0.11, "H139": -0.04, "sum over the atoms from the gas": 0.07}, "moments_muB": {"cell": -0.83, "Ru76": -0.36, "H138": 0.0, "H139": 0.0}, "work_function_eV": 5.65, "dipole_e_Å": -0.32}}, "vibrations": {"method": "r²SCAN+rVV10, harmonic, with imaginary wavenumbers written as negative", "moving_atoms": "H2O", "zero_point_energy_less_the_reactants_eV": 0.13, "wavenumbers_per_cm": [3651, 1070, 611, 557, 534, 422, 388, 365, 319]}, "positions_Å": "Ru65 8.00 -1.67 10.16; Ru76 8.47 -2.35 12.71; O95 9.33 -0.89 11.40; O101 7.98 -3.91 13.79; O104 9.69 -3.82 12.04; O122 7.35 -1.31 13.79; H138 10.28 -1.98 13.59; H139 9.74 -1.92 14.16"}, "notes_on_the_binding": ["In optB88-vdW the atoms' moments differ much from r²SCAN+rVV10's in the surface alone and the bound molecule.", "In rev-vdW-DF2 the atoms' moments differ much from r²SCAN+rVV10's in the surface alone and the bound molecule.", "In RPBE the atoms' moments differ much from r²SCAN+rVV10's in the surface alone and the bound molecule."], "reactions": [{"sort": "addition of its H–H to the fragment's oxygen", "equation": "RuO₃(OH)* + H₂ → (RuO₃(OH)·H₂)*, with its H–H bond parted", "reacting_bonds": {"where_the_path's_search_began": "with its H going to an oxo ligand, and the H to an O atom bonded to one Ru", "bonds_to_form": ["H138–O135", "H139–O136"], "bonds_to_break": ["H138–H139"]}, "outcome": "One saddle was found on the path.", "doubts": ["Some of these results are doubtful; see the notes after them."], "reference": "Its energies count from another form of the surface, 0.06 eV below the prepared one in r²SCAN+rVV10.", "values": [{"quantity": "barrier, from the bound molecule to the highest saddle", "eV": {"r²SCAN+rVV10": 0.99, "optB88-vdW": 0.92, "rev-vdW-DF2": 0.87, "RPBE": 0.78}, "agreement": "The slab's 3 methods with dispersion span 0.12 eV, or 12% of r²SCAN+rVV10's value."}, {"quantity": "energy of the highest saddle, from the reactants apart", "eV": {"r²SCAN+rVV10": 0.85, "optB88-vdW": 0.93, "rev-vdW-DF2": 0.89, "RPBE": 1.17}, "agreement": "The slab's 3 methods with dispersion agree on the sign, and span 0.08 eV, or 9% of r²SCAN+rVV10's value. RPBE, without dispersion, has the same sign as r²SCAN+rVV10."}, {"quantity": "reaction energy with all the products on the surface, from the reactants apart", "eV": {"r²SCAN+rVV10": -2.09, "optB88-vdW": -1.66, "rev-vdW-DF2": -1.69, "RPBE": -1.35}, "agreement": "The slab's 3 methods with dispersion agree on the sign, and span 0.43 eV, or 21% of r²SCAN+rVV10's value. RPBE, without dispersion, has the same sign as r²SCAN+rVV10."}], "notes": ["The search met a form of the surface 0.06 eV below the one that it began from, and energies count from the lower. A state that doesn't share that form may be too high by about as much.", "In optB88-vdW the atoms' moments differ much from r²SCAN+rVV10's in the surface before the step, the saddle, the path's end and the adsorbed complex.", "In rev-vdW-DF2 the atoms' moments differ much from r²SCAN+rVV10's in the surface before the step, the saddle, the path's end and the adsorbed complex.", "In RPBE the atoms' moments differ much from r²SCAN+rVV10's in the surface before the step, the saddle, the path's end and the adsorbed complex."], "states": [{"state": "the path's start", "is": "a minimum", "energy_eV": -0.01, "lengths_Å": {"H138–O135": 2.61, "H139–O136": 3.47, "H138–H139": 0.74}}, {"state": "the saddle", "is": "a saddle", "energy_eV": 0.85, "lengths_Å": {"H138–O135": 1.4, "H139–O136": 1.5, "H138–H139": 0.91}, "angles_deg": {"H139–H138–O135": 126, "H138–H139–O136": 122}, "imaginary_wavenumber_per_cm": 1284, "bonded_neighbours_Å": {"O135": "Ru133 1.90, Ru88 1.93", "O136": "Ru133 1.70", "H138": "H139 0.91", "H139": "H138 0.91"}, "bader_charges_e": {"O135": -0.76, "O136": -0.6, "H138": 0.19, "H139": 0.09, "sum over the atoms from the gas": 0.28}, "moments_muB": {"cell": -0.88, "O135": 0.0, "O136": 0.0, "H138": 0.0, "H139": 0.0}, "work_function_eV": 5.59, "dipole_e_Å": -0.27}, {"state": "the path's end", "is": "a minimum", "energy_eV": -2.09, "lengths_Å": {"H138–O135": 0.97, "H139–O136": 0.97, "H138–H139": 2.98}, "bonded_neighbours_Å": {"O135": "H138 0.97, Ru88 2.04, Ru133 2.06", "O136": "H139 0.97, Ru133 1.85", "H138": "O135 0.97", "H139": "O136 0.97"}, "bader_charges_e": {"O135": -1.04, "O136": -0.92, "H138": 0.61, "H139": 0.57, "sum over the atoms from the gas": 1.18}, "moments_muB": {"cell": -0.24, "O135": 0.01, "O136": 0.0, "H138": 0.0, "H139": 0.0}, "work_function_eV": 5.37, "dipole_e_Å": -0.07}], "vibrations_at_its_top": {"method": "r²SCAN+rVV10, harmonic, with imaginary wavenumbers written as negative", "moving_atoms": "H2O2", "zero_point_energy_less_the_reactants_eV": 0.08, "wavenumbers_per_cm": [2214, 1112, 1058, 867, 687, 674, 563, 535, 361, 220, 175, -1275]}, "positions_Å": {"the saddle": "Ru88 2.70 -0.15 12.76; Ru133 4.29 1.26 14.83; O135 2.50 0.78 14.44; O136 3.97 0.94 16.48; H138 2.07 0.38 15.71; H139 2.55 0.45 16.48", "the path's end": "Ru88 2.73 -0.17 12.75; Ru133 4.34 1.29 14.71; O135 2.39 0.63 14.60; O136 4.42 1.19 16.55; H138 1.74 1.36 14.55; H139 3.55 0.89 16.87"}, "notes_on_the_results": {"doubts": ["As the surface before the step was relaxed, Ru60–O92 parted, so it may differ from its description."]}}, {"sort": "transfer of its hydrogen to the fragment's O", "equation": "RuO₃(OH)* + H₂ → RuHO₂(OH)₂*", "reacting_bonds": {"where_the_path's_search_began": "at the grafted Ru, with the molecule's hydrogen going straight to the O", "bonds_to_form": ["H139–O137", "Ru133–H138"], "bonds_to_break": ["H138–H139"]}, "outcome": "One saddle was found on the path.", "doubts": ["Some of these results are doubtful; see the notes after them."], "reference": "Its energies count from another form of the surface, 0.06 eV below the prepared one in r²SCAN+rVV10.", "values": [{"quantity": "barrier, from the bound molecule to the highest saddle", "eV": {"r²SCAN+rVV10": 1.15, "optB88-vdW": 1.03, "rev-vdW-DF2": 0.99, "RPBE": 0.79}, "agreement": "The slab's 3 methods with dispersion span 0.16 eV, or 14% of r²SCAN+rVV10's value."}, {"quantity": "energy of the highest saddle, from the reactants apart", "eV": {"r²SCAN+rVV10": 1.01, "optB88-vdW": 1.04, "rev-vdW-DF2": 1.01, "RPBE": 1.18}, "agreement": "The slab's 3 methods with dispersion agree on the sign, and span 0.03 eV, or 3% of r²SCAN+rVV10's value. RPBE, without dispersion, has the same sign as r²SCAN+rVV10."}, {"quantity": "reaction energy with all the products on the surface, from the reactants apart", "eV": {"r²SCAN+rVV10": -0.43, "optB88-vdW": -0.31, "rev-vdW-DF2": -0.29, "RPBE": -0.18}, "agreement": "The slab's 3 methods with dispersion agree on the sign, and span 0.14 eV, or 33% of r²SCAN+rVV10's value. RPBE, without dispersion, has the same sign as r²SCAN+rVV10."}], "notes": ["The search met a form of the surface 0.06 eV below the one that it began from, and energies count from the lower. A state that doesn't share that form may be too high by about as much.", "In optB88-vdW the atoms' moments differ much from r²SCAN+rVV10's in the surface before the step, the saddle, the path's end and the adsorbed complex.", "In rev-vdW-DF2 the atoms' moments differ much from r²SCAN+rVV10's in the surface before the step, the saddle, the path's end and the adsorbed complex.", "In RPBE the atoms' moments differ much from r²SCAN+rVV10's in the surface before the step, the saddle, the path's end and the adsorbed complex."], "states": [{"state": "the saddle", "is": "a saddle", "energy_eV": 1.01, "lengths_Å": {"H139–O137": 1.29, "Ru133–H138": 1.86, "H138–H139": 0.93}, "angles_deg": {"H138–H139–O137": 148, "H139–H138–Ru133": 83}, "imaginary_wavenumber_per_cm": 1275, "bonded_neighbours_Å": {"Ru133": "O136 1.67, O135 1.91, O127 1.93, O134 1.97, O137 2.13, H138 1.86, H139 1.97", "O137": "Ru79 1.89, Ru133 2.13", "H138": "H139 0.93, Ru133 1.86", "H139": "H138 0.93, Ru133 1.97"}, "bader_charges_e": {"Ru133": 1.98, "O137": -0.91, "H138": -0.23, "H139": 0.39, "sum over the atoms from the gas": 0.16}, "moments_muB": {"cell": -0.35, "Ru133": -0.13, "O137": 0.14, "H138": 0.0, "H139": 0.0}, "work_function_eV": 5.58, "dipole_e_Å": -0.25}, {"state": "the path's end", "is": "a minimum", "energy_eV": -0.43, "lengths_Å": {"H139–O137": 0.97, "Ru133–H138": 1.59, "H138–H139": 2.26}, "bonded_neighbours_Å": {"Ru133": "H138 1.59, O136 1.68, O135 1.91, O134 1.97, O127 2.16, O137 2.17", "O137": "H139 0.97, Ru79 1.97, Ru133 2.17", "H138": "Ru133 1.59", "H139": "O137 0.97"}, "bader_charges_e": {"Ru133": 1.8, "O137": -1.1, "H138": -0.12, "H139": 0.63, "sum over the atoms from the gas": 0.51}, "moments_muB": {"cell": -1.11, "Ru133": -0.43, "O137": 0.04, "H138": 0.01, "H139": 0.0}, "work_function_eV": 5.67, "dipole_e_Å": -0.34}], "notes_on_the_results": {"doubts": ["As the surface before the step was relaxed, Ru60–O92 parted, so it may differ from its description.", "The program warned of the electronic state or energy of the path's end (changed order, unconfirmed state)."]}}], "other_sorts_that_were_searched": [{"sort": "transfer of its hydrogen to the fragment's OH", "equation": "RuO₃(OH)* + H₂ → RuHO₃* + H₂O", "outcome": "The potential ranked it behind those above, so DFT didn't follow it."}], "rates": {"about": "Rates are by transition-state theory, from each named method's energies on r²SCAN+rVV10's structures, with a value for each temperature. The spread is the range of the methods' logarithms. rev-vdW-DF2 and optB88-vdW are close kin, so their agreement shows little. Gases are ideal, with their translation, rigid rotation, symmetry number and spin. Calculated vibrations are r²SCAN+rVV10's harmonic ones, of the whole molecule and of the surface's light atoms that it engages. A small imaginary one counts as real, and any under 50 cm⁻¹ is raised to that. Estimated vibrations come from a rule of ours, which turns a gas's rigid motions into soft vibrations and is fitted to calculated ones, so their prefactors are only typical ones. On 919 calculated states, most of them outside that fit, it misses the free energy's thermal part by 12% on average (about 13-fold in a rate at 280 °C), and by far more with bulky ligands, so it's shifted to match a like calculated state where there is one. Where H₂ meets a precursor's fragment, the estimate for a top or an added product is instead the median of the like calculated ones, which misses those by 7% on average. Every site is taken to cover 0.2 nm², to match the calculated one, to ignore its neighbours and to trap each molecule that strikes it while it's empty. Desorption follows from that by detailed balance. “At once” marks a constant over kT/h, about 10¹³ s⁻¹, where this theory fails and no spread is given. A reaction's rate is how fast an unreacted site is converted for good, if that were its only reaction. A product can fall back until its by-product leaves, or until a further step uses it up, which is assumed to take a second. Only the time that a site spends unreacted is counted, so a rate can exceed that step's. The rate includes the wait for a molecule, so it can't exceed the collisions, and methods that all reach that limit may still differ on the barrier. Tunnelling, other conformers and a weakly bound molecule's free gliding are left out, so the spread isn't the whole error. These are single steps on an ideal face, and not rates of growth.", "celsius": [150, 250, 350, 450], "gas_pressure_Pa": 10, "log10_collisions_with_a_site_per_second": [5.3, 5.2, 5.2, 5.1], "the_whole_molecule": {"vibrations": "calculated", "entropy_of_adsorption_J_per_mol_K_at_250_C_and_1_bar": -116, "desorption": {"log10_rate_constant_per_second": {"r²SCAN+rVV10": ["at once", "at once", "at once", "at once"], "rev-vdW-DF2": ["at once", "at once", "at once", "at once"], "optB88-vdW": ["at once", "at once", "at once", "at once"]}}, "log10_share_of_sites_taken_if_it_did_not_react": {"r²SCAN+rVV10": [-9.2, -9.4, -9.5, -9.6], "rev-vdW-DF2": [-11.1, -10.9, -10.8, -10.7], "optB88-vdW": [-11.0, -10.9, -10.7, -10.6], "spread": [1.9, 1.5, 1.3, 1.1]}}, "reactions": [{"equation": "RuO₃(OH)* + H₂ → (RuO₃(OH)·H₂)*, with its H–H bond parted", "vibrations": "calculated", "over_its_transition_state_from_the_bound_molecule": {"log10_prefactor_per_second_at_250_C": 12.5, "arrhenius_activation_energy_eV_at_250_C": {"r²SCAN+rVV10": 0.93, "rev-vdW-DF2": 0.81, "optB88-vdW": 0.86}, "log10_rate_constant_per_second": {"r²SCAN+rVV10": [1.5, 3.6, 5.0, 6.1], "rev-vdW-DF2": [2.9, 4.7, 6.0, 6.9], "optB88-vdW": [2.3, 4.3, 5.6, 6.6], "spread": [1.4, 1.1, 1.0, 0.8]}}, "log10_reverse_rate_constant_per_second": {"r²SCAN+rVV10": [-19.4, -13.2, -9.1, -6.1], "rev-vdW-DF2": [-15.1, -9.8, -6.2, -3.5], "optB88-vdW": [-15.2, -9.9, -6.3, -3.6], "spread": [4.3, 3.4, 2.9, 2.6]}, "log10_chance_that_a_colliding_molecule_reacts_before_it_leaves": {"r²SCAN+rVV10": [-13.0, -11.0, -9.7, -8.7], "rev-vdW-DF2": [-13.5, -11.4, -10.0, -8.9], "optB88-vdW": [-14.0, -11.8, -10.3, -9.2], "spread": [1.0, 0.8, 0.6, 0.5]}, "log10_rate_per_site_per_second_if_it_were_the_only_reaction": {"r²SCAN+rVV10": [-7.8, -5.8, -4.5, -3.5], "rev-vdW-DF2": [-8.2, -6.2, -4.8, -3.8], "optB88-vdW": [-8.7, -6.6, -5.1, -4.1], "spread": [0.9, 0.8, 0.6, 0.6]}}, {"equation": "RuO₃(OH)* + H₂ → RuHO₂(OH)₂*", "note": "By r²SCAN+rVV10 at 250 °C its product mostly falls back, so its rate rests on the assumed further step, and would be higher if that is quicker.", "vibrations": "calculated and estimated", "over_its_transition_state_from_the_bound_molecule": {"log10_prefactor_per_second_at_250_C": 12.8, "log10_rate_constant_per_second": {"r²SCAN+rVV10": [-0.4, 2.1, 3.8, 5.1], "rev-vdW-DF2": [1.5, 3.7, 5.1, 6.2], "optB88-vdW": [1.1, 3.3, 4.8, 5.9], "spread": [1.9, 1.6, 1.3, 1.1]}}, "log10_rate_per_site_per_second_if_it_were_the_only_reaction": {"r²SCAN+rVV10": [-9.6, -7.9, -8.2, -8.6], "rev-vdW-DF2": [-9.7, -9.2, -9.4, -9.6], "optB88-vdW": [-10.0, -9.0, -9.2, -9.4], "spread": [0.4, 1.3, 1.2, 1.0]}}]}, "notes_on_the_results": {"doubts": ["This is one patch of 1.6 nm², whose sites differ from each other and from other patches', and it has many forms of much the same energy. Its thickness and oxygen content were set, and not calculated. In r²SCAN+rVV10 some of its Ru have weak moments, which weren't checked against a measurement.", "The fragment is taken as given. By r²SCAN+rVV10 at 250 °C and 10 Pa it forms at 10^4.3 s⁻¹ for each site, and falls back at 10^2.5 s⁻¹."]}, "run_times": ["r²SCAN+rVV10 relaxation, with the learned potential PET-MAD choosing the steps, 7 runs (137 to 139 atoms): 2,309 to 12,975 s each on 16 vCPUs (AMD EPYC, Intel Xeon).", "r²SCAN+rVV10 single point, with a search for lower electronic states, 18 runs (137 to 139 atoms): 856 to 11,145 s each on 16 vCPUs (AMD EPYC, Intel Xeon).", "r²SCAN+rVV10 relaxation of a molecule in the DFT code, with the learned potential PET-MAD choosing the steps (2 atoms): 13 s on 8 vCPUs (AMD EPYC).", "r²SCAN+rVV10 single point of a molecule in the DFT code, with a search for lower electronic states (2 atoms): 18 s on 8 vCPUs (AMD EPYC).", "search for the step's paths with the learned potential PET-MAD and D3(BJ), 3 runs (139 atoms): 1,337 to 6,357 s each on 16 vCPUs (AMD EPYC).", "r²SCAN+rVV10 search for saddles and their ends in the DFT code, with the learned potential PET-MAD choosing the steps, 2 runs (139 atoms): 10,999 to 12,801 s each on 16 vCPUs (AMD EPYC).", "anneals by molecular dynamics, and relaxations with a learned potential, and not DFT, 2 runs (139 atoms): 39 to 48 s each on one shared H100.", "rev-vdW-DF2 single point of a molecule in the DFT code, with a search for lower electronic states (2 atoms): 10 s on 8 vCPUs (AMD EPYC).", "optB88-vdW single point of a molecule in the DFT code, with a search for lower electronic states (2 atoms): 10 s on 8 vCPUs (AMD EPYC).", "RPBE single point of a molecule in the DFT code, with a search for lower electronic states (2 atoms): 6 s on 8 vCPUs (AMD EPYC).", "rev-vdW-DF2 single point, with a search for lower electronic states, 2 runs (137 atoms): 743 to 1,478 s each on 16 vCPUs (AMD EPYC, Intel Xeon).", "optB88-vdW single point, with a search for lower electronic states, 2 runs (137 atoms): 808 to 1,153 s each on 16 vCPUs (AMD EPYC, Intel Xeon).", "RPBE single point, with a search for lower electronic states, 2 runs (137 atoms): 779 to 980 s each on 16 vCPUs (AMD EPYC).", "rev-vdW-DF2 single points on 3 structures in the DFT code, with a search for lower electronic states, 2 runs (139 atoms): 2,153 to 4,467 s each on 16 vCPUs (AMD EPYC, Intel Xeon).", "optB88-vdW single points on 3 structures in the DFT code, with a search for lower electronic states, 2 runs (139 atoms): 2,405 to 2,837 s each on 16 vCPUs (AMD EPYC).", "RPBE single points on 3 structures in the DFT code, with a search for lower electronic states, 2 runs (139 atoms): 2,213 to 5,775 s each on 16 vCPUs (AMD EPYC, Intel Xeon).", "a run of the DFT code that needed more memory, 11 runs (137 to 139 atoms): 948 to 15,447 s each on 16 vCPUs (AMD EPYC, Intel Xeon).", "r²SCAN+rVV10 relaxation, with the learned potential PET-MAD choosing the steps, 5 runs (137 to 139 atoms): 1,270 to 4,653 s each on 32 vCPUs (AMD EPYC, Intel Xeon).", "r²SCAN+rVV10 search for saddles and their ends in the DFT code, with the learned potential PET-MAD choosing the steps, 2 runs (139 atoms): 11,975 to 13,219 s each on 32 vCPUs (AMD EPYC, Intel Xeon).", "r²SCAN+rVV10 force constants by finite differences in the DFT code, 4 runs (137 to 139 atoms): 915 to 3,242 s each on 32 vCPUs (AMD EPYC, Intel Xeon).", "r²SCAN+rVV10 force constants by finite differences in the DFT code (2 atoms): 25 s on 8 vCPUs (AMD EPYC).", "r²SCAN+rVV10 force constants by finite differences in the DFT code, 3 runs (137 to 139 atoms): 4,539 to 7,787 s each on 16 vCPUs (Intel Xeon)."]}